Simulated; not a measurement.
{"formula": "Zn4B2O7", "space_group": "C2", "property": "relaxed structure and formation energy", "method": {"name": "r²SCAN", "program": "dft", "known_error": "On oxides and halides in our tests, it missed measured formation enthalpies by 0.07 eV per atom and volumes by 1% on average. Its competing phases and elements may have used any of our builds. Put on one zero, their energies agreed within 0.13 meV per atom in nine of ten, but about one magnetic run in fifty ended in another state."}, "notes": ["A learned potential took the relaxation's first steps, and DFT finished it. No distortion of lower symmetry was looked for, except any that an order of spins or orbitals brings, so the crystal may be unstable against one.", "The hull is built from a list of measured and predicted phases of these elements, in the same method. Most of those were relaxed by a learned potential and then loosely by DFT, which in a few left the potential's cell as it was.", "A label such as Zn1 counts that element's sites, in the structure's order.", "The formation energy is relative to hcp Zn, α-rhombohedral B and O₂ molecules.", "Our list of phases has no other structure of this formula, so none was compared.", "The relaxed crystal is itself among the listed phases, one from the Materials Project.", "The gap of an oxide of Zn, Cd, In or tetravalent Sn in r²SCAN is often half the real one."], "values": {"formation_energy_eV_per_atom": -1.912, "energy_above_hull_meV_per_atom": 120, "cohesive_energy_eV_per_atom": 4.85, "band_gap_eV": 2.46, "gap_is_direct": true, "least_direct_gap_eV": 2.46, "density_g_per_cm3": 3.89, "volume_Å3_per_atom": 12.98, "magnetic_order": "none", "dimensions_of_bonding": 3, "is_polar": true, "nearest_neighbours_Å": {"B–O": 1.26, "Zn–O": 1.82}, "neighbours": {"Zn1, Zn2, Zn3, Zn4 and Zn6": "4 O at 1.86 to 2.15 Å [ZnO₄ tetrahedron, uneven bonds, angles 94 to 121°]", "Zn5": "3 O (1 at 1.82, 1 at 1.88 and 1 at 1.92 Å) [ZnO₃, with angles of 104, 122 and 130°]", "B1, B3 and B4": "3 O at 1.36 to 1.38 Å", "B2": "2 O at 1.26 Å (176° apart)", "O1, O4, O5, O6, O7, O8, O9 and O10": "1 B at 1.26 to 1.38 Å and 2 Zn at 1.91 to 2.15 Å", "O2 and O3": "3 Zn at 1.82 to 1.90 Å", "O11": "1 B at 1.37 Å and 2 Zn at 1.88 and 2.01 Å"}, "shortest_distances_of_other_pairs_Å": {"Zn–Zn": 2.94}, "lowest_mixture_of_other_formulas": [{"formula": "Zn4B6O13", "space_group": "I-43m", "share_of_atoms": 0.59, "formation_energy_eV_per_atom": -2.308, "structure_is_from": "the Materials Project"}, {"formula": "ZnO", "space_group": "P6_3mc", "share_of_atoms": 0.41, "formation_energy_eV_per_atom": -1.636, "structure_is_from": "the Materials Project"}], "energy_above_that_mixture_meV_per_atom": 120}, "structure": {"cell": {"a": 14.137, "b": 8.194, "c": 9.791, "beta": 116.81}, "sites": [["Zn", "4c", 0.0831, 0, 0.339], ["Zn", "4c", 0.0826, 0.5404, 0.8575], ["Zn", "4c", 0.1043, 0.3144, 0.1672], ["Zn", "4c", 0.1268, 0.7191, 0.1604], ["Zn", "4c", 0.1328, 0.1922, 0.7035], ["Zn", "4c", 0.1443, 0.8378, 0.6699], ["B", "2a", 0, 0.0132, 0], ["B", "2b", 0, 0.6026, 0.5], ["B", "4c", 0.2381, 0.2656, 0.5046], ["B", "4c", 0.2382, 0.2805, 0.0033], ["O", "2a", 0, 0.1814, 0], ["O", "4c", 0.0544, 0.0069, 0.6705], ["O", "4c", 0.0583, 0.5293, 0.1793], ["O", "4c", 0.06, 0.9305, 0.1338], ["O", "4c", 0.07, 0.6076, 0.6373], ["O", "4c", 0.1552, 0.2115, 0.3722], ["O", "4c", 0.1575, 0.3386, 0.8689], ["O", "4c", 0.1756, 0.8433, 0.497], ["O", "4c", 0.1808, 0.6936, 0.0039], ["O", "4c", 0.2342, 0.3073, 0.1382], ["O", "4c", 0.2388, 0.2456, 0.6445]], "relaxed_in": "r²SCAN", "before_relaxation": {"source": "a calculated one from the Alexandria database", "space_group": "C2", "cell": {"a": 14.343, "b": 8.341, "c": 9.93, "beta": 116.9}, "sites": [["Zn", "4c", 0.0829, 0, 0.3393], ["Zn", "4c", 0.0834, 0.5355, 0.8582], ["Zn", "4c", 0.1054, 0.3112, 0.1661], ["Zn", "4c", 0.125, 0.7169, 0.1602], ["Zn", "4c", 0.1346, 0.191, 0.7027], ["Zn", "4c", 0.1439, 0.8376, 0.6707], ["B", "2a", 0, 0.0104, 0], ["B", "2b", 0, 0.603, 0.5], ["B", "4c", 0.2393, 0.2637, 0.5038], ["B", "4c", 0.2399, 0.2781, 0.0029], ["O", "2a", 0, 0.1771, 0], ["O", "4c", 0.055, 0.0079, 0.671], ["O", "4c", 0.0575, 0.525, 0.1776], ["O", "4c", 0.0588, 0.9284, 0.1334], ["O", "4c", 0.0687, 0.6076, 0.6369], ["O", "4c", 0.1571, 0.2094, 0.3722], ["O", "4c", 0.1604, 0.3371, 0.869], ["O", "4c", 0.1755, 0.8426, 0.4979], ["O", "4c", 0.1797, 0.6917, 0.0038], ["O", "4c", 0.2352, 0.3037, 0.1365], ["O", "4c", 0.2407, 0.2428, 0.6432]]}}, "notes_on_the_results": {"notes": ["Its formula gives only the ratio of its atoms. Judged by their distances, some form BO3 and BO2 groups.", "Through their 4 O, Zn1 to Zn4 and Zn6 each share corners with 5 Zn (Zn–O–Zn 103 to 131°) and 3 B. Through its 3 O, Zn5 shares corners with 4 Zn (Zn–O–Zn 103 to 127°) and 2 B. Through their 3 O, B1, B3 and B4 each share corners with 6 Zn. Through its 2 O, B2 shares corners with 4 Zn.", "No moments survive from a start with parallel spins.", "The band gap is direct, at Γ."]}, "run_times": {"relaxation_and_ground_state": ["The learned potential PET-MAD, first guess at the structure, which DFT may not use (39 atoms): 19 s on 4 vCPUs (AMD EPYC).", "r²SCAN single point, 2 runs (39 atoms): 12 s (24 k-points, spin-polarised) and 24 s (80 k-points) on 16 vCPUs.", "r²SCAN relaxation (39 atoms, 24 k-points, 7 steps): 17 s on 16 vCPUs (AMD EPYC).", "r²SCAN single point with band energies, 2 runs (39 atoms, 24 k-points): 14 s (bands at 5 k-points) and 37 s (bands at 59 k-points) on 16 vCPUs (Intel Xeon).", "Together these used 29 vCPU-minutes."]}}